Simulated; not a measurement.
{"formula": "NaBaUO4", "space_group": "I4mm", "property": "relaxed structure and formation energy", "method": {"name": "r²SCAN+U (U = 1 eV on uranium)", "program": "dft", "known_error": "On oxides and halides of Ce and uranium in our tests, it missed measured formation enthalpies by 0.04 eV per atom on average."}, "notes": ["A learned potential took the relaxation's first steps, and DFT finished it. No distortion of lower symmetry was looked for, except any that an order of spins or orbitals brings, so the crystal may be unstable against one.", "The values with spin–orbit coupling rest on a further run, with no atom moved and the spins started along c. All the others leave it out.", "The hull is built from a list of measured and predicted phases of these elements, in the same method. Most of those were relaxed by a learned potential and then loosely by DFT, which in a few left the potential's cell as it was.", "The energies of the metals with a U, and of O₂, F₂ and Cl₂, each have a shift that is fitted to measured formation enthalpies.", "A label such as O1 counts that element's sites, in the structure's order.", "The formation energy is relative to bcc Na, bcc Ba, uranium's fitted energy and O₂'s fitted energy.", "Our list of phases has no other structure of this formula, so none was compared.", "The moments on uranium are the spins alone, without the orbital moment, which opposes the spin and is usually as large or larger. The real moments on uranium, and their order, may be quite different, or they may vanish.", "Uranium has no stable isotope, so this crystal is radioactive.", "Its gap is called direct or indirect in the zone of the magnetic cell, which is twice as large as the crystal's primitive cell and folds its bands.", "The formation energy isn't corrected for spin–orbit coupling.", "In our tests on UO₂, CeO₂ and CeF₃, the gap in r²SCAN+U was about 1 to 3 eV too narrow (against the measured gaps in Chen and Kaltsoyannis, J. Phys. Chem. C 126, 11426, 2022; Lukens et al., Chemical Science, 2023; and Itoh et al., Journal of Luminescence, 2009).", "With spin–orbit coupling a gap in r²SCAN+U is usually too narrow, so it needn't be nearer the real one than the gap without.", "r²SCAN+U can choose the wrong magnetic order, or give one to a crystal that really has none."], "caution": "Some of these results are doubtful; see the notes after them.", "values": {"formation_energy_eV_per_atom": -3.074, "energy_above_hull_meV_per_atom": 77, "band_gap_eV": 2.4, "gap_is_direct": false, "least_direct_gap_eV": 2.43, "density_g_per_cm3": 6.2, "volume_Å3_per_atom": 17.7, "magnetic_order": "antiferromagnetic", "kind_of_order_is_decided_in_this_method": true, "net_moment_μB_per_formula_unit": 0.0, "band_gap_with_spin_orbit_eV": 1.97, "dimensions_of_bonding": 3, "is_polar": true, "nearest_neighbours_Å": {"U–O": 2.02, "Na–O": 2.39, "Ba–O": 2.47}, "neighbours": {"Na": "9 O (1 at 2.39, 4 at 3.02 and 4 at 3.09 Å)", "Ba": "9 O (1 at 2.47, 4 at 2.88 and 4 at 3.10 Å)", "U": "6 O (1 at 2.02, 1 at 2.10 and 4 at 2.19 Å) [UO₆ octahedron]", "O1": "1 U at 2.02 Å, 1 Ba at 2.47 Å and 4 Na at 3.09 Å", "O2": "1 U at 2.10 Å, 1 Na at 2.39 Å and 4 Ba at 3.10 Å", "O3": "2 U at 2.19 Å (174° apart), 2 Ba at 2.88 Å and 2 Na at 3.02 Å"}, "shortest_distances_of_other_pairs_Å": {"Ba–U": 3.67, "Na–U": 3.67, "Na–Ba": 3.95}, "lowest_mixture_of_other_formulas": [{"formula": "NaBa4U3O12", "space_group": "Im-3m", "share_of_atoms": 0.714, "formation_energy_eV_per_atom": -3.352, "structure_is_from": "Alexandria"}, {"formula": "Na3UO4", "space_group": "Fmmm", "share_of_atoms": 0.286, "formation_energy_eV_per_atom": -2.647, "structure_is_by_analogy": true}], "energy_above_that_mixture_meV_per_atom": 77}, "structure": {"cell": {"a": 4.375, "c": 12.947}, "sites": [["Na", "2a", 0, 0, 0], ["Ba", "2a", 0, 0, 0.3053], ["U", "2a", 0, 0, 0.6527], ["O", "2a", 0, 0, 0.4965], ["O", "2a", 0, 0, 0.8153], ["O", "4b", 0, 0.5, 0.1609]], "relaxed_in": "r²SCAN+U (U = 1 eV on uranium)", "before_relaxation": {"source": "a calculated one from the Alexandria database", "space_group": "I4mm", "cell": {"a": 4.398, "c": 13.066}, "sites": [["Na", "2a", 0, 0, 0], ["Ba", "2a", 0, 0, 0.3043], ["U", "2a", 0, 0, 0.6525], ["O", "2a", 0, 0, 0.4974], ["O", "2a", 0, 0, 0.8141], ["O", "4b", 0, 0.5, 0.1604]]}}, "notes_on_the_results": {"notes": ["Through its 9 O, Na shares faces with 4 Na, 1 Ba and 4 U, edges with 4 Ba, and corners with 4 Na, 4 Ba and 1 U. Through its 9 O, Ba shares faces with 1 Na, 4 Ba and 4 U, edges with 4 Na, and corners with 4 Na, 4 Ba and 1 U. Through its 6 O, U shares faces with 4 Na and 4 Ba, and corners with 1 Na, 1 Ba and 4 U (U–O–U 174°).", "Occupations of the f shells' natural orbitals, out of 1 for each spin, with U = 1 eV on uranium: U, majority 1.00, 0.31, 0.20 × 2, 0.09 × 2, 0.07 and minority 0.24, 0.15 × 2, 0.09 × 2, 0.06, 0.00. These 5f orbitals are found without spin–orbit coupling, which would mix them, so the real states are combinations of them.", "The electrons with a U may settle in several states, and this is the lowest that a search found in this cell."]}, "run_times": {"relaxation_and_ground_state": ["The learned potential PET-OMat, first guess at the structure, which DFT may not use (7 atoms): 10 s on 4 vCPUs (Intel Xeon).", "r²SCAN+U single point, 10 runs: from 7 s (7 atoms, 72 k-points, light settings) to 47 s (14 atoms, 3×3×3 k-mesh, spin-polarised, light settings) on 4 vCPUs (Intel Xeon), summing to 5.4 min.", "r²SCAN+U single point (14 atoms, 144 k-points, spin-polarised): 22 s on 16 vCPUs (AMD EPYC).", "r²SCAN+U search for the lowest filling of the orbitals, 2 runs (spin-polarised, light settings): 59 s (14 atoms, 3×3×3 k-mesh) and 65 s (7 atoms, 32 k-points) on 4 vCPUs (Intel Xeon).", "r²SCAN+U relaxation (7 atoms, 72 k-points, spin-polarised, 7 steps): 97 s on 4 vCPUs (Intel Xeon).", "r²SCAN+U single point with band energies, 2 runs (14 atoms, 144 k-points, spin-polarised): 34 s (bands at 18 k-points) and 62 s (bands at 63 k-points) on 16 vCPUs (Intel Xeon).", "r²SCAN+U single point with band energies (14 atoms, 36 k-points, bands at 11 k-points, spin-polarised): 78 s on 4 vCPUs (Intel Xeon).", "r²SCAN+U+SOC single point with band energies, 2 runs (14 atoms, 36 k-points): 36 s (bands at 11 k-points) and 6.9 min (with a search for the band edges over many further k-points) on 16 vCPUs.", "Together these used 3.2 vCPU-hours."]}}